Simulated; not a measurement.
{"molecule": "Mo(O)H", "what": "How hydridooxomolybdenum ionises, takes up an electron and breaks into ions, in the gas", "formula": "HMoO", "about": "Each species is calculated as one molecule in vacuum, in its lowest form found. Molecules are chosen to fill series, and some have never been made.", "series": ["The ions of M(O)H, in the gas", "The ions of Mo(O)X, in the gas", "The ions of MoOₙH, in the gas", "The ions of Mo(O)Hₙ, in the gas", "Ions by the loss of O from M(O)H, in the gas", "Ions by the loss of O from Mo(O)X, in the gas", "Ions by the loss of O from Mo(O)Hₙ, in the gas", "Ions by the loss of H from M(O)H, in the gas", "Ions by the loss of X from Mo(O)X, in the gas", "Ions by the loss of H from MoOₙH, in the gas"], "method": {"program": "PySCF 2.15.1, with density fitting. Our own code converges most of its orbitals, by direct minimisation, moves the atoms, and does some of its sums in a faster order.", "structures": "Relaxed in ωB97X-D3(BJ) and def2-TZVP (def2-SVP on C and H past 12 atoms), with core potentials beyond Kr, and with diffuse s and p functions for an anion. Differences of its forces gave the harmonic vibrations. Hirshfeld's charges and spins rest on spherical, spin-restricted Hartree–Fock atoms in their ground configurations, with fractional fillings.", "search": "A neutral's shapes, conformers and spins were searched with the learned potential OrbMol-v2, and then with DFT. Each ion was relaxed in its likely spins, first in def2-SVP, from the neutral's structure, from forms that the potential proposed and, with up to 8 atoms, from stretched and bent ones. It's the lowest form that any start reached, even if its bonds changed. Other isomers weren't searched for, and may lie lower.", "energies": "Differences of single points on those structures, with all electrons and scalar relativity (X2C), in x2c-TZVPPall with diffuse s, p and d functions (on H, x2c-TZVPall with a diffuse s). Each electronic state is the lowest found in ωB97X-D3(BJ), and the other methods start from it. Open shells are unrestricted, and so is a singlet where that was found to lower it. The main method is ωB97M-V, whose VV10 term is added after convergence, and B2GP-PLYP is a double hybrid. Each species has the spin that is lowest in ωB97M-V, unless all three other functionals put another lower. PBE0, and r²SCAN more so, tend to spread a hole or an extra electron too widely, which makes such ions too stable. An anion counts only if it holds its electron, in ωB97M-V and at its own structure, since the energy of one that doesn't depends on the basis.", "CCSD(T)": "On BHandHLYP's determinant of the same state, in x2c-QZVPPall with diffuse s to f functions (on H, x2c-TZVPPall with diffuse s and p). The empty orbitals are cut to the natural ones with fillings over about 10⁻⁴, and MP2 adds the rest. The valence is correlated, with the outer core of groups 1 to 12 and the filled d shell of groups 13 and 14. It isn't extrapolated to a complete basis.", "shared_terms": "Every method's value includes the same spin–orbit shift, from two-component X2C with Boettger's screening, in a split-valence basis, with 30% exact and 70% non-collinear Slater exchange, whose spin part is scaled where a transition metal's spin would otherwise change. In tests that scaling itself lowered a state by up to 0.14 eV (2% of an ionisation energy), and which states had it isn't recorded. The shift can also miss much of a degenerate level's lowering, which matters most in small radicals of heavy metals. Adiabatic values and thresholds are for 0 K, with the same unscaled zero-point energies. Vertical ones have none. An affinity is positive where the anion lies below the neutral.", "neutrals_whose_search_was_refined_in_PBE0-D3(BJ)_in_dft": ["MoO"]}, "checks_against_measurements": ["On 24 measured vertical ionisation energies of transition metals' compounds (d⁰ and d¹⁰ halides and oxides, metallocenes and two carbonyls), ωB97M-V is off by a mean of 0.22 eV (2.3%), which passes the limit of 5% that was set beforehand, as do its trends. It had no case like this one, so this counts as unchecked.", "On 23 measured adiabatic ionisation energies of transition metals' compounds (small oxides, carbonyls, Cp compounds and three monofluorides), ωB97M-V is off by a mean of 0.22 eV (2.9%), which passes the limit of 5% that was set beforehand, as do its trends. It had no case like this one, so this counts as unchecked.", "On 36 measured adiabatic electron affinities of transition metals' compounds (mostly oxides and carbonyls, with only two halides), ωB97M-V is off by a mean of 0.20 eV (9.8%), which passes the limit of 12% that was set beforehand, as do its trends. It had no case like this one, so this counts as unchecked.", "On 14 measured vertical detachment energies (two thirds of them of metal halides' closed-shell anions), ωB97M-V is off by a mean of 0.13 eV (2.7%), but that is too few to judge. It gave no value for 1 more. Its mean signed error is -2.0%, and its largest is 0.22 eV. Its differences between related molecules are 17% off, and 5 of the 5 that are clearly not zero have the right sign. The other methods' mean errors are PBE0-D3(BJ) 11.1% on 14, r²SCAN-D4 15.0% on 14, B2GP-PLYP-D3(BJ) 5.4% on 14, CCSD(T) 1.2% on 14.", "On 16 measured thresholds of dissociative ionisation (of halomethanes, three hydrides and three carbonyls), ωB97M-V is off by a mean of 0.25 eV (2.1%), which passes the limit of 3% that was set beforehand, as do its trends. It had no case like this one, so this counts as unchecked.", "Vertical affinities and the other thresholds have no check of their own."], "check_of_the_search": "120 of these molecules, of up to 25 atoms, were drawn at random and calculated again from other starts, with twice the search. Of 63 main-group ones, 59 kept their ionisation energies and adiabatic affinity within 0.05 eV (about 0.5% of an ionisation energy), and in 1 a value changed by over 0.2 eV or only one search found the ion. Of 57 with a transition metal, 54 kept their ionisation energies and adiabatic affinity within 0.05 eV (about 0.5% of an ionisation energy), and in none a value changed by over 0.2 eV or only one search found the ion.", "check_in_a_second_code": "Psi4 1.11 repeated ωB97M-V's single points for 56 small molecules drawn at random, from its own first guess and with no search for the electronic state. Of 99 adiabatic ionisation energies and affinities, 88 agree within 0.02 eV (about 0.2% of an ionisation energy, or 1% of an affinity), and 9 differ by over 0.1 eV. In 8 of those Psi4's total energies are the higher, as they would be if it stopped in a higher state. The median difference is 0.3 meV. ", "doubts": ["Some of these results are doubtful; see the notes after them."], "ionisation": {"vertical_ionisation_energy": {"eV": {"ωB97M-V": 8.03, "PBE0-D3(BJ)": 8.14, "r²SCAN-D4": 8.19, "B2GP-PLYP-D3(BJ)": 7.98, "CCSD(T)": 7.98}, "agreement": "They agree on its sign, and span 0.21 eV (3% of ωB97M-V's).", "of_which_eV": {"spin–orbit": 0.0}}, "adiabatic_ionisation_energy": {"eV": {"ωB97M-V": 7.86, "PBE0-D3(BJ)": 7.96, "r²SCAN-D4": 8.02, "B2GP-PLYP-D3(BJ)": 7.78, "CCSD(T)": 7.83}, "agreement": "They agree on its sign, and span 0.24 eV (3% of ωB97M-V's).", "of_which_eV": {"zero-point": 0.01, "spin–orbit": 0.0}}, "the_ion's_relaxation_from_the_neutral's_structure_in_ωB97M-V_eV": -0.18, "the_orbital_that_is_emptied_in_ωB97M-V": {"percent_on": {"Mo 4d": 36, "Mo 5s": 36, "O 2p": 18, "beyond the free atoms' filled and partly filled shells": 10}, "rms_radius_Å": 1.6, "without_that_electron_it_is_a": "triplet"}}, "attachment": {"vertical_electron_affinity": {"eV": {"ωB97M-V": 1.09, "PBE0-D3(BJ)": 0.94, "r²SCAN-D4": 0.99, "B2GP-PLYP-D3(BJ)": 0.98, "CCSD(T)": 1.14}, "agreement": "They agree on its sign, and span 0.20 eV (18% of ωB97M-V's).", "of_which_eV": {"spin–orbit": 0.01}}, "adiabatic_electron_affinity": {"eV": {"ωB97M-V": 1.19, "PBE0-D3(BJ)": 1.21, "r²SCAN-D4": 1.28, "B2GP-PLYP-D3(BJ)": 1.08, "CCSD(T)": 1.19}, "agreement": "They agree on its sign, and span 0.20 eV (17% of ωB97M-V's).", "of_which_eV": {"zero-point": 0.03, "spin–orbit": 0.0}}, "anion's_vertical_detachment_energy": {"eV": {"ωB97M-V": 1.28, "PBE0-D3(BJ)": 1.29, "r²SCAN-D4": 1.32, "B2GP-PLYP-D3(BJ)": 1.17, "CCSD(T)": 1.22}, "agreement": "They agree on its sign, and span 0.15 eV (12% of ωB97M-V's).", "of_which_eV": {"spin–orbit": 0.0}}, "the_ion's_relaxation_from_the_neutral's_structure_in_ωB97M-V_eV": -0.09, "the_extra_electron's_orbital_in_the_relaxed_anion_in_ωB97M-V": {"percent_on": {"Mo 4d": 54, "O 2p": 25, "beyond the free atoms' filled and partly filled shells": 21}, "rms_radius_Å": 1.8, "without_that_electron_it_is_a": "quartet"}}, "breaking": {"a_threshold_is": "The least energy that an electron has to bring, for two parts at rest in their lowest forms. An ion can appear later than that, since no barrier or rate of breaking is calculated, and attachment happens only at the molecule's resonances, which aren't calculated either. A negative threshold means that the step gives out energy. To break a bond into neutrals or an ion pair, an electron usually has to excite the molecule first, which can take several eV more than the energy given. Only the breaks that are listed were calculated, and another, such as one within a ligand or the loss of H2 or HX, may need less.", "breaks": [{"parts": [{"species": "MoH", "name": "molybdenum monohydride", "spins": {"MoH": "sextet", "MoH⁺": "quintet", "MoH⁻": "quintet"}, "in_ωB97M-V_eV": {"adiabatic ionisation energy": 7.48, "adiabatic electron affinity": 0.53}}, {"species": "O", "name": "oxygen atom", "spins": {"O": "triplet", "O⁺": "quartet", "O⁻": "doublet"}, "in_ωB97M-V_eV": {"adiabatic ionisation energy": 13.79, "adiabatic electron affinity": 1.47}}], "thresholds": [{"bond dissociation energy at 0 K": "Mo(O)H → MoH + O", "eV": {"ωB97M-V": 5.8, "PBE0-D3(BJ)": 5.62, "r²SCAN-D4": 5.92, "B2GP-PLYP-D3(BJ)": 6.07, "CCSD(T)": 5.98}, "agreement": "They agree on its sign, and span 0.45 eV (8% of ωB97M-V's).", "of_which_eV": {"zero-point": -0.1, "spin–orbit": 0.01}}, {"dissociative ionisation": "e⁻ + Mo(O)H → MoH⁺ + O + 2 e⁻", "eV": {"ωB97M-V": 13.28, "PBE0-D3(BJ)": 13.33, "r²SCAN-D4": 13.84, "B2GP-PLYP-D3(BJ)": 13.63, "CCSD(T)": 13.63}, "agreement": "They agree on its sign, and span 0.56 eV (4% of ωB97M-V's).", "of_which_eV": {"zero-point": -0.09, "spin–orbit": 0.01}, "dissociation_energy_of_Mo(O)H⁺_into_these_in_ωB97M-V_eV": 5.42}, {"dissociative ionisation": "e⁻ + Mo(O)H → MoH + O⁺ + 2 e⁻", "eV": {"ωB97M-V": 19.59, "PBE0-D3(BJ)": 19.45, "r²SCAN-D4": 19.61, "B2GP-PLYP-D3(BJ)": 19.72, "CCSD(T)": 19.48}, "agreement": "They agree on its sign, and span 0.27 eV (1% of ωB97M-V's).", "of_which_eV": {"zero-point": -0.1, "spin–orbit": 0.01}, "dissociation_energy_of_Mo(O)H⁺_into_these_in_ωB97M-V_eV": 11.73}, {"dissociative attachment": "e⁻ + Mo(O)H → MoH⁻ + O", "eV": {"ωB97M-V": 5.27, "PBE0-D3(BJ)": 5.26, "r²SCAN-D4": 5.56, "B2GP-PLYP-D3(BJ)": 5.66, "CCSD(T)": 5.41}, "agreement": "They agree on its sign, and span 0.40 eV (8% of ωB97M-V's).", "of_which_eV": {"zero-point": -0.12, "spin–orbit": 0.01}, "dissociation_energy_of_Mo(O)H⁻_into_these_in_ωB97M-V_eV": 6.46}, {"dissociative attachment": "e⁻ + Mo(O)H → MoH + O⁻", "eV": {"ωB97M-V": 4.33, "PBE0-D3(BJ)": 4.25, "r²SCAN-D4": 4.43, "B2GP-PLYP-D3(BJ)": 4.69, "CCSD(T)": 4.59}, "agreement": "They agree on its sign, and span 0.44 eV (10% of ωB97M-V's).", "of_which_eV": {"zero-point": -0.1, "spin–orbit": 0.01}, "dissociation_energy_of_Mo(O)H⁻_into_these_in_ωB97M-V_eV": 5.52}, {"ion pair": "e⁻ + Mo(O)H → MoH⁺ + O⁻ + e⁻", "eV": {"ωB97M-V": 11.81, "PBE0-D3(BJ)": 11.97, "r²SCAN-D4": 12.35, "B2GP-PLYP-D3(BJ)": 12.25, "CCSD(T)": 12.24}, "agreement": "They agree on its sign, and span 0.54 eV (5% of ωB97M-V's).", "of_which_eV": {"zero-point": -0.09, "spin–orbit": 0.01}}]}, {"parts": [{"species": "MoO", "name": "molybdenum monoxide", "spins": {"MoO": "quintet", "MoO⁺": "quartet", "MoO⁻": "quartet"}, "in_ωB97M-V_eV": {"adiabatic ionisation energy": 7.53, "adiabatic electron affinity": 1.18}}, {"species": "H", "name": "hydrogen atom", "spins": {"H": "doublet", "H⁺": "singlet", "H⁻": "singlet"}, "in_ωB97M-V_eV": {"adiabatic ionisation energy": 13.45, "adiabatic electron affinity": 0.76}}], "thresholds": [{"bond dissociation energy at 0 K": "Mo(O)H → MoO + H", "eV": {"ωB97M-V": 3.0, "PBE0-D3(BJ)": 2.83, "r²SCAN-D4": 2.89, "B2GP-PLYP-D3(BJ)": 2.93, "CCSD(T)": 2.97}, "agreement": "They agree on its sign, and span 0.17 eV (6% of ωB97M-V's).", "of_which_eV": {"zero-point": -0.15, "spin–orbit": -0.05}}, {"dissociative ionisation": "e⁻ + Mo(O)H → MoO⁺ + H + 2 e⁻", "eV": {"ωB97M-V": 10.53, "PBE0-D3(BJ)": 10.47, "r²SCAN-D4": 10.56, "B2GP-PLYP-D3(BJ)": 10.32, "CCSD(T)": 10.38}, "agreement": "They agree on its sign, and span 0.24 eV (2% of ωB97M-V's).", "of_which_eV": {"zero-point": -0.14, "spin–orbit": 0.0}, "dissociation_energy_of_Mo(O)H⁺_into_these_in_ωB97M-V_eV": 2.67}, {"dissociative ionisation": "e⁻ + Mo(O)H → MoO + H⁺ + 2 e⁻", "eV": {"ωB97M-V": 16.45, "PBE0-D3(BJ)": 16.47, "r²SCAN-D4": 16.49, "B2GP-PLYP-D3(BJ)": 16.51, "CCSD(T)": 16.57}, "agreement": "They agree on its sign, and span 0.12 eV (1% of ωB97M-V's).", "of_which_eV": {"zero-point": -0.15, "spin–orbit": -0.05}, "dissociation_energy_of_Mo(O)H⁺_into_these_in_ωB97M-V_eV": 8.59}, {"dissociative attachment": "e⁻ + Mo(O)H → MoO⁻ + H", "eV": {"ωB97M-V": 1.82, "PBE0-D3(BJ)": 1.91, "r²SCAN-D4": 2.0, "B2GP-PLYP-D3(BJ)": 1.88, "CCSD(T)": 1.73}, "agreement": "They agree on its sign, and span 0.27 eV (15% of ωB97M-V's).", "of_which_eV": {"zero-point": -0.15, "spin–orbit": -0.04}, "dissociation_energy_of_Mo(O)H⁻_into_these_in_ωB97M-V_eV": 3.01}, {"dissociative attachment": "e⁻ + Mo(O)H → MoO + H⁻", "eV": {"ωB97M-V": 2.24, "PBE0-D3(BJ)": 2.25, "r²SCAN-D4": 2.21, "B2GP-PLYP-D3(BJ)": 2.42, "CCSD(T)": 2.25}, "agreement": "They agree on its sign, and span 0.21 eV (9% of ωB97M-V's).", "of_which_eV": {"zero-point": -0.15, "spin–orbit": -0.05}, "dissociation_energy_of_Mo(O)H⁻_into_these_in_ωB97M-V_eV": 3.43}, {"ion pair": "e⁻ + Mo(O)H → MoO⁺ + H⁻ + e⁻", "eV": {"ωB97M-V": 9.77, "PBE0-D3(BJ)": 9.88, "r²SCAN-D4": 9.88, "B2GP-PLYP-D3(BJ)": 9.81, "CCSD(T)": 9.66}, "agreement": "They agree on its sign, and span 0.22 eV (2% of ωB97M-V's).", "of_which_eV": {"zero-point": -0.14, "spin–orbit": 0.0}}]}], "notes": ["In ωB97M-V the lowest dissociative ionisation here is e⁻ + Mo(O)H → MoO⁺ + H + 2 e⁻, at 10.53 eV. It's the lowest in the other methods too.", "In ωB97M-V the lowest dissociative attachment here is e⁻ + Mo(O)H → MoO⁻ + H, at 1.82 eV. It's the lowest in the other methods too."]}, "structures": [{"species": "Mo(O)H", "spin": "quartet", "⟨S²⟩_in_ωB97M-V": 3.77, "spins_relaxed": ["doublet", "quartet"], "electronic_energies_of_other_low_spins_over_this_one_eV": {"doublet": {"ωB97M-V": 0.35, "PBE0-D3(BJ)": 0.46, "r²SCAN-D4": 0.44, "B2GP-PLYP-D3(BJ)": 0.38, "note": "This is a mixture of spins (⟨S²⟩ is 1.26 in ωB97M-V), so the pure doublet's gap may differ much."}}, "starts_relaxed": {"by the learned potential": 18, "by DFT": 10}, "in_ωB97X-D3(BJ)": {"parts": [{"part": "Mo", "count": 1, "Hirshfeld_charge_e": 0.53, "Hirshfeld_spin": 2.95}, {"part": "O", "count": 1, "distances_Å": {"Mo–O": 1.659}, "Hirshfeld_charge_e": -0.35, "Hirshfeld_spin": 0.03}, {"part": "H", "count": 1, "distances_Å": {"Mo–H": 1.744}, "Hirshfeld_charge_e": -0.18, "Hirshfeld_spin": 0.02}], "angles_degrees": {"H–Mo–O": [120]}, "zero_point_energy_eV": 0.214, "harmonic_wavenumbers_cm⁻¹": "570 1052 1822", "atoms_Å": "Mo 0.000 0.000 0.000; O -0.254 -1.631 0.159; H 1.371 0.745 0.779"}}, {"species": "Mo(O)H⁺", "spin": "triplet", "⟨S²⟩_in_ωB97M-V": 2.02, "spins_relaxed": ["singlet", "triplet", "quintet"], "electronic_energies_of_other_low_spins_over_this_one_eV": {"singlet": {"ωB97M-V": 0.21, "PBE0-D3(BJ)": 0.24, "r²SCAN-D4": 0.16, "B2GP-PLYP-D3(BJ)": 0.17, "note": "This is a mixture of spins (⟨S²⟩ is 0.68 in ωB97M-V), so the pure singlet's gap may differ much."}}, "starts_relaxed": {"by the learned potential": 44, "by DFT": 17}, "in_ωB97X-D3(BJ)": {"parts": [{"part": "Mo", "count": 1, "Hirshfeld_charge_e": 1.19, "Hirshfeld_spin": 2.04}, {"part": "O", "count": 1, "distances_Å": {"Mo–O": 1.604}, "Hirshfeld_charge_e": -0.14, "Hirshfeld_spin": -0.07}, {"part": "H", "count": 1, "distances_Å": {"Mo–H": 1.689}, "Hirshfeld_charge_e": -0.06, "Hirshfeld_spin": 0.04}], "angles_degrees": {"H–Mo–O": [106]}, "zero_point_energy_eV": 0.228, "harmonic_wavenumbers_cm⁻¹": "515 1177 1988", "atoms_Å": "Mo 0.000 0.000 0.000; O -0.111 -1.586 0.211; H 1.389 0.477 0.834"}}, {"species": "Mo(O)H⁻", "spin": "quintet", "⟨S²⟩_in_ωB97M-V": 6.02, "spins_relaxed": ["singlet", "triplet", "quintet"], "electronic_energies_of_other_low_spins_over_this_one_eV": {"triplet": {"ωB97M-V": 0.08, "PBE0-D3(BJ)": 0.27, "r²SCAN-D4": 0.25, "B2GP-PLYP-D3(BJ)": 0.09}, "singlet": {"ωB97M-V": 0.37, "PBE0-D3(BJ)": 0.47, "r²SCAN-D4": 0.41, "B2GP-PLYP-D3(BJ)": 0.32, "note": "This is a mixture of spins (⟨S²⟩ is 1.19 in ωB97M-V), so the pure singlet's gap may differ much."}}, "starts_relaxed": {"by the learned potential": 28, "by DFT": 22}, "in_ωB97X-D3(BJ)": {"parts": [{"part": "Mo", "count": 1, "Hirshfeld_charge_e": -0.19, "Hirshfeld_spin": 3.85}, {"part": "O", "count": 1, "distances_Å": {"Mo–O": 1.721}, "Hirshfeld_charge_e": -0.55, "Hirshfeld_spin": 0.09}, {"part": "H", "count": 1, "distances_Å": {"Mo–H": 1.8}, "Hirshfeld_charge_e": -0.27, "Hirshfeld_spin": 0.05}], "angles_degrees": {"H–Mo–O": [120]}, "zero_point_energy_eV": 0.187, "harmonic_wavenumbers_cm⁻¹": "523 906 1585", "atoms_Å": "Mo 0.000 0.000 0.000; O -0.180 -1.696 0.235; H 1.375 0.868 0.771"}}], "notes_on_the_results": {"doubts": ["ωB97M-V is 0.42 eV from CCSD(T) for e⁻ + Mo(O)H → MoH⁺ + O⁻ + e⁻, so the main value is unsure.", "CCSD(T) is unsure, since its triples move it by 0.76 eV for e⁻ + Mo(O)H → MoH⁺ + O + 2 e⁻ (and over 0.6 eV for 2 more thresholds).", "The triplet of Mo(O)H⁻ lies too close to its quintet to be sure of its spin.", "The methods disagree on the spin of MoH⁻: the septet is lower in PBE0-D3(BJ) and r²SCAN-D4, by up to 0.05 eV. The relaxed MoH⁻ is taken as the quintet in every method.", "In the reference determinant of CCSD(T), MoH⁻ is a mixture of spins (⟨S²⟩ is 6.57, against 6.00 for a pure quintet), which makes CCSD(T) and B2GP-PLYP-D3(BJ) less sure.", "The methods disagree on the spin of MoO⁺: the doublet is lower in ωB97M-V, by up to 0.10 eV. The relaxed MoO⁺ is taken as the quartet in every method.", "The methods disagree on the spin of MoO⁻: the sextet is lower in PBE0-D3(BJ) and r²SCAN-D4, by up to 0.23 eV. The relaxed MoO⁻ is taken as the quartet in every method.", "In the reference determinant of B2GP-PLYP-D3(BJ), Mo(O)H⁻ at the neutral's structure is a mixture of spins (⟨S²⟩ is 2.19, against 2.00 for a pure triplet), which makes B2GP-PLYP-D3(BJ) less sure."]}, "run_times": ["search over shapes, conformers and spins, with the learned potential OrbMol-v2, 2 runs (2 to 3 atoms): 11 to 13 s each on 4 vCPUs (AMD EPYC).", "ωB97X-D3(BJ) relaxations of a neutral species, with its vibrations, and its single points in four functionals and with spin–orbit coupling, and its ions at that structure, its Hartree–Fock orbitals and its dipole in small fields, in PySCF, 5 runs (1 to 3 atoms): 6 to 713 s each on 4 vCPUs (AMD EPYC).", "CCSD(T) in a quadruple-zeta basis, in PySCF, 3 runs (3 atoms): 57 to 178 s each on 8 vCPUs (AMD EPYC).", "search over the ions' shapes, conformers and spins, with the learned potential OrbMol-v2 (3 atoms): 23 s on 4 vCPUs (AMD EPYC).", "ωB97X-D3(BJ) relaxations of a cation, with its vibrations, and its single points in four functionals and with spin–orbit coupling, in PySCF, 5 runs (1 to 3 atoms): 4 to 254 s each on 4 vCPUs (AMD EPYC).", "ωB97X-D3(BJ) relaxations of an anion, with its vibrations, and its single points in four functionals and with spin–orbit coupling, in PySCF, 5 runs (1 to 3 atoms): 4 to 465 s each on 4 vCPUs (AMD EPYC).", "CCSD(T) in a quadruple-zeta basis, in PySCF, 12 runs (1 to 2 atoms): 4 to 182 s each on 4 vCPUs (AMD EPYC)."]}